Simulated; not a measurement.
{"formula": "K2MnS3", "space_group": "Cmcm", "property": "Bader charges", "method": {"name": "r²SCAN+rVV10, with Bader's analysis of the density", "program": "our DFT code", "known_error": "In our tests on over 100 crystals, our DFT code's and VASP's mean charges of an element differed by 0.01 e in the median, and by about 0.3 e at most, in perchlorates, where our DFT code's match a calculation with all the electrons."}, "notes": ["Sites are numbered by element in the order of the structure's list, and are given only where an element's atoms differ by 0.05 e or more.", "A Bader charge is not an oxidation state: in a salt it's usually smaller, and in an alloy it also counts how the atoms share the space.", "Our own script averages the atoms' charges, and gives any maximum of the density on a bond between two like atoms of a non-metal or metalloid to those atoms.", "Electrons between the atoms, as in an electride, count as an atom's unless the density has a maximum there.", "The remaining notes are on the crystal's structure and ground state.", "r²SCAN+rVV10 can give a metal moments that are too large, or that the real one lacks, and can choose the wrong order."], "caution": "The crystal's structure or ground state is in some doubt; see the notes after the results.", "values": {"mean_charges_e": {"K": 0.82, "Mn": 1.27, "S": -0.97}, "charges_of_unlike_sites_e": {"S1": -1.07, "S2": -0.92}, "mean_basin_volumes_Å3": {"K": 21.3, "Mn": 10.3, "S": 31.7}}, "structure": {"cell": {"a": 11.463, "b": 8.345, "c": 6.186}, "sites": [["K", "8g", 0.1519, 0.162, 0.25], ["Mn", "4c", 0, 0.5742, 0.25], ["S", "4c", 0, 0.8391, 0.25], ["S", "8e", 0.363, 0, 0]], "relaxed_in": "r²SCAN+rVV10", "starting_structure": "a calculated one from the Alexandria database"}, "ground_state": {"method": "r²SCAN+rVV10", "program": "our DFT code", "energy_above_hull_meV_per_atom": 53, "magnetic_order": "antiferromagnetic", "kind_of_order_is_decided_in_this_method": false}, "notes_on_the_results": {"notes": ["The remaining notes are on the crystal's structure and ground state.", "The crystal's relaxation began in space group C2/c with 12 atoms in the primitive cell, and ended within 0.03 Å of the higher symmetry of space group Cmcm.", "The magnetic order is undecided, since the lowest states are too close to rank with confidence.", "The ground state's bands, in r²SCAN+rVV10, touch or overlap only slightly, and that functional can close a real gap."]}, "run_times": {"this_property": ["Our DFT code, r²SCAN+rVV10 single point with Bader charges (24 atoms, 60 k-points, spin-polarised): 81 s on 16 vCPUs (Intel Xeon)."]}}